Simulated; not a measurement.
{"material": "amorphous SiO₂/largely crystalline HfO₂ with an oxide layer of 75% Ca and 25% Sn", "family": "dipole layers between amorphous silica and largely crystalline hafnia", "design": {"dopant": "Sn", "codopant": "Ca", "share": 75}, "added_cations_1e14_per_cm2": {"Ca": 5.44, "Sn": 1.81}, "method": "Learned potentials made this structure. NEP89 quenched the two films, and PET-MAD relaxed them, and then, with every mass set to 25 u, melted the middle of the stack at 5000 K, held it at 3200 K for 4.5 ps, cooled it to 1400 K in 9 ps and then to 100 K, and relaxed it. r²SCAN at 500 eV (PAW, Γ point, dipole correction) then relaxed it for up to 12 steps, towards 0.12 eV/Å. Atoms tagged 0 stayed where the potentials put them, and those tagged 2 moved as one body. The undoped stacks' and crystalline oxides' values were calculated beforehand in the DFT code, with the same PAW files. A threshold shift is the vacuum step of a blank, which is the same stack with a layer of HfO₂, less this stack's.", "check_against_measurements": "This method missed its check: for six elements, differences between mean shifts were 0.32 V off, where 0.25 was allowed and predicting no change gives 0.44. That supports a large change's direction, and not its size. The other quantities are unchecked. No measured shift was compared for Ca. No measured shift was compared for Sn.", "limits": "There is no silicon channel, gate metal or fixed charge, and the layer was put at the interface by hand. The potentials have no explicit long-range electrostatics. PET-MAD's energies favour large dipoles more than r²SCAN's do, so it probably exaggerates differences between layers. The slab's free faces can set its gap. The melt's height is fixed by an assumed volume for each oxide, which the added thickness mostly repeats.", "note": "This is one small glass. Its step scatters from glass to glass by 0.6 to 1.2 V, depending on the layer, so only the mean of many is a prediction. A state's shares are as the DFT code divides it among the atoms, and another division would give other shares.", "zero_of_the_shifts": "The blank only adds HfO₂ to HfO₂, which should shift nothing, yet its vacuum step lies 0.26 ± 0.05 V from that of the stack with no layer, for an unknown cause. So the zero of these shifts is unsure by about that much, and those from the blank were mostly more negative than the measured ones.", "threshold_shift_of_all_cells_V": {"mean": -0.666, "standard_error": 0.08, "cells": 123, "mean_from_the_stack_with_no_layer": -0.394}, "r2SCAN": {"vacuum_step_hafnia_less_silica_eV": -1.509, "slab_gap_eV": 3.235, "highest_filled_state_shares": {"O": 0.94, "Si": 0.02, "Hf": 0.0, "Ca": 0.03, "Sn": 0.0}, "lowest_empty_state_shares": {"O": 0.54, "Si": 0.0, "Hf": 0.24, "Ca": 0.0, "Sn": 0.22}, "threshold_shift_V": 0.593, "largest_force_left_eV_per_angstrom": 0.064, "dopants": {"Ca": {"effective_coordination_number": 4.51, "oxygen_bond_angstrom": 2.327, "share_of_its_oxygens_on_Si": 0.71, "share_of_its_oxygens_on_Hf": 0.33}, "Sn": {"effective_coordination_number": 3.23, "oxygen_bond_angstrom": 2.077, "share_of_its_oxygens_on_Si": 0.29, "share_of_its_oxygens_on_Hf": 0.71}}, "Si_O_Si_bridges": 38, "oxygens_on_one_Si": 21, "O_O_bonds": 1}, "structure_from_the_learned_potentials": {"cell_angstrom": [10.5, 10.5, 29.0], "elements": "O O O O O O O O O O Si O O Si O Si O Si Si Si O O Si O Si Si O O O O O O O O O Si Si Si Si O O O O Si Si Si Si O O O O O O Si O Si Si Si O Si Si O O O Si O O O O O O O O O Hf O O Hf O O O O Hf Hf O Hf Hf O O O O O O O Hf Hf Hf O O O Hf O O O O Hf O O O O O Hf Hf O O O O Hf O O O Hf Hf O O Hf Hf O O O Hf O Hf O O Hf Hf O Hf O Hf O O O O Ca Ca O O Ca Sn O Ca O O O O Sn O O Ca Ca", "tags": "111111010110011001101100110001111110100000001100101011010100010101000000212212122222111121121111122112211112221212222211212122112222211111212211111111111111111111", "positions_angstrom": [[9.977, 2.745, 14.201], [3.895, 5.93, 10.361], [9.195, 9.663, 10.798], [0.593, 0.929, 10.46], [9.864, 3.563, 10.189], [9.563, 5.42, 14.876], [4.453, 9.65, 6.783], [7.637, 3.428, 15.185], [8.537, 1.467, 6.334], [9.653, 6.15, 11.114], [7.902, 6.67, 17.547], [7.376, 3.233, 5.021], [0.946, 4.693, 7.023], [2.677, 2.844, 12.629], [5.683, 0.376, 10.718], [6.876, 3.673, 8.944], [5.668, 2.308, 6.546], [4.698, 0.788, 11.961], [0.663, 2.552, 10.271], [7.638, 4.477, 6.062], [7.522, 4.666, 10.054], [6.978, 2.123, 9.409], [7.037, 1.801, 5.806], [3.736, 7.984, 8.842], [2.965, 5.217, 14.497], [10.127, 10.272, 9.7], [4.227, 7.091, 6.435], [0.634, 2.072, 6.614], [2.06, 8.692, 6.916], [6.996, 8.391, 12.929], [4.378, 5.286, 15.212], [6.132, 1.174, 16.377], [5.403, 0.774, 13.398], [10.253, 0.87, 16.384], [5.835, 6.116, 12.746], [10.15, 5.696, 7.046], [5.839, 7.623, 12.18], [1.544, 3.213, 7.352], [5.978, 0.838, 9.193], [6.539, 0.26, 5.429], [0.088, 8.867, 8.748], [5.784, 6.479, 8.411], [7.687, 3.846, 7.56], [4.573, 2.698, 7.672], [2.972, 8.978, 12.476], [4.801, 6.995, 9.587], [0.469, 8.68, 7.166], [9.09, 5.178, 5.921], [5.812, 7.784, 10.561], [5.279, 3.87, 8.586], [3.351, 10.403, 11.8], [10.352, 9.984, 6.39], [1.509, 3.054, 11.561], [2.11, 8.04, 15.084], [9.738, 0.863, 8.521], [9.166, 3.86, 15.092], [5.798, 6.813, 6.804], [9.193, 5.071, 10.035], [4.536, 1.378, 8.628], [9.944, 0.983, 6.92], [3.575, 8.362, 7.253], [4.384, 8.215, 12.718], [6.461, 5.6, 5.975], [1.937, 7.06, 16.509], [6.073, 9.755, 6.646], [4.061, 2.349, 11.828], [9.519, 5.755, 8.54], [6.605, 8.215, 6.494], [3.15, 3.108, 7.011], [6.627, 10.364, 8.061], [1.504, 2.949, 8.94], [10.481, 7.232, 6.649], [4.639, 1.318, 22.162], [9.915, 7.961, 19.915], [1.137, 8.039, 23.551], [1.134, 9.293, 21.968], [6.404, 10.211, 20.121], [6.385, 5.454, 22.451], [8.386, 10.143, 18.015], [1.139, 6.567, 22.164], [6.385, 4.08, 23.921], [8.133, 9.295, 21.968], [9.886, 5.456, 22.451], [4.638, 2.787, 23.553], [4.87, 7.414, 19.256], [1.015, 2.421, 15.515], [9.603, 9.351, 16.191], [9.894, 4.789, 20.292], [8.136, 6.57, 22.161], [7.461, 7.628, 18.764], [3.093, 2.83, 19.705], [1.139, 4.042, 21.971], [4.382, 5.017, 18.038], [1.343, 5.345, 18.208], [3.261, 6.671, 18.132], [1.306, 4.174, 19.797], [0.314, 5.756, 16.462], [2.888, 1.64, 23.979], [2.886, 4.081, 23.93], [1.085, 10.32, 18.342], [8.083, 4.086, 19.742], [9.882, 1.641, 23.978], [2.888, 6.891, 23.979], [6.428, 5.054, 20.371], [9.809, 0.092, 20.277], [9.886, 1.125, 18.416], [6.859, 6.497, 16.368], [6.386, 9.331, 23.927], [8.137, 1.323, 22.153], [4.636, 6.57, 22.16], [2.855, 10.436, 20.356], [9.884, 0.205, 22.452], [4.644, 4.178, 19.788], [6.385, 6.888, 23.978], [9.886, 6.891, 23.977], [4.642, 9.294, 21.966], [4.633, 4.042, 21.97], [2.886, 0.205, 22.451], [2.451, 7.995, 19.395], [8.407, 9.696, 14.853], [1.135, 1.318, 22.168], [2.649, 1.218, 18.607], [4.638, 8.039, 23.551], [8.281, 2.217, 18.943], [2.887, 9.332, 23.92], [8.136, 2.789, 23.547], [6.439, 1.053, 18.267], [4.287, 8.042, 16.894], [8.136, 4.047, 21.965], [6.391, 1.638, 23.976], [8.135, 8.039, 23.552], [9.885, 4.082, 23.923], [6.389, 0.202, 22.451], [2.93, 5.335, 20.341], [0.798, 2.421, 18.908], [0.99, 9.091, 19.939], [8.259, 9.038, 19.819], [4.488, 0.235, 18.381], [1.136, 2.791, 23.555], [2.431, 9.321, 13.97], [2.887, 5.453, 22.456], [9.881, 9.332, 23.924], [2.574, 1.67, 16.668], [5.865, 2.849, 18.858], [1.776, 4.459, 15.362], [5.509, 7.294, 14.899], [7.422, 1.177, 14.483], [9.381, 7.274, 17.009], [2.417, 6.718, 14.106], [5.061, 4.525, 11.62], [4.489, 9.207, 19.817], [0.503, 8.448, 15.142], [6.006, 4.349, 16.496], [8.149, 5.13, 18.073], [10.128, 3.682, 16.534], [3.13, 4.37, 13.069], [3.62, 8.69, 15.749], [1.569, 6.698, 10.311], [2.336, 1.993, 13.952], [1.841, 8.209, 11.617], [4.037, 0.511, 15.273], [9.102, 8.163, 12.385]]}, "structure_after_r2SCAN": {"cell_angstrom": [10.5, 10.5, 29.0], "elements": "O O O O O O O O O O Si O O Si O Si O Si Si Si O O Si O Si Si O O O O O O O O O Si Si Si Si O O O O Si Si Si Si O O O O O O Si O Si Si Si O Si Si O O O Si O O O O O O O O O Hf O O Hf O O O O Hf Hf O Hf Hf O O O O O O O Hf Hf Hf O O O Hf O O O O Hf O O O O O Hf Hf O O O O Hf O O O Hf Hf O O Hf Hf O O O Hf O Hf O O Hf Hf O Hf O Hf O O O O Ca Ca O O Ca Sn O Ca O O O O Sn O O Ca Ca", "tags": "111111010110011001101100110001111110100000001100101011010100010101000000212212122222111121121111122112211112221212222211212122112222211111212211111111111111111111", "positions_angstrom": [[10.072, 2.272, 14.196], [3.88, 5.892, 10.328], [9.18, 9.66, 10.797], [0.611, 0.891, 10.439], [9.864, 3.532, 10.188], [9.656, 4.941, 14.899], [4.453, 9.65, 6.783], [7.751, 2.936, 15.217], [8.537, 1.467, 6.334], [9.67, 6.106, 11.12], [8.042, 6.211, 17.493], [7.376, 3.233, 5.021], [0.946, 4.693, 7.023], [2.706, 2.596, 12.567], [5.713, 0.247, 10.667], [6.876, 3.673, 8.944], [5.668, 2.308, 6.546], [4.728, 0.577, 11.921], [0.659, 2.516, 10.258], [7.638, 4.477, 6.062], [7.536, 4.66, 10.043], [6.953, 2.132, 9.446], [7.037, 1.801, 5.806], [3.736, 7.984, 8.842], [3.074, 4.861, 14.49], [10.118, 10.252, 9.69], [4.227, 7.091, 6.435], [0.634, 2.072, 6.614], [2.06, 8.692, 6.916], [7.005, 8.16, 12.979], [4.476, 4.928, 15.23], [6.32, 0.544, 16.265], [5.461, 0.574, 13.342], [10.404, 0.404, 16.362], [5.888, 5.862, 12.632], [10.15, 5.696, 7.046], [5.87, 7.407, 12.181], [1.544, 3.213, 7.352], [5.978, 0.838, 9.193], [6.539, 0.26, 5.429], [0.088, 8.867, 8.748], [5.784, 6.479, 8.411], [7.687, 3.846, 7.56], [4.573, 2.698, 7.672], [3.028, 8.713, 12.516], [4.794, 6.981, 9.58], [0.469, 8.68, 7.166], [9.09, 5.178, 5.921], [5.806, 7.719, 10.587], [5.279, 3.87, 8.586], [3.424, 10.122, 11.818], [10.352, 9.984, 6.39], [1.522, 2.976, 11.56], [2.244, 7.642, 15.096], [9.738, 0.863, 8.521], [9.277, 3.379, 15.111], [5.798, 6.813, 6.804], [9.202, 5.049, 10.028], [4.536, 1.378, 8.628], [9.944, 0.983, 6.92], [3.575, 8.362, 7.253], [4.422, 7.935, 12.78], [6.461, 5.6, 5.975], [2.067, 6.604, 16.489], [6.073, 9.755, 6.646], [4.047, 2.096, 11.719], [9.519, 5.755, 8.54], [6.605, 8.215, 6.494], [3.15, 3.108, 7.011], [6.627, 10.364, 8.061], [1.504, 2.949, 8.94], [10.481, 7.232, 6.649], [4.807, 0.72, 22.103], [10.043, 7.422, 19.861], [1.305, 7.441, 23.492], [1.302, 8.695, 21.909], [6.561, 9.699, 20.076], [6.554, 4.856, 22.392], [8.522, 9.642, 17.943], [1.307, 5.969, 22.105], [6.553, 3.482, 23.862], [8.301, 8.697, 21.91], [10.054, 4.858, 22.392], [4.807, 2.189, 23.494], [4.979, 6.911, 19.217], [1.152, 1.986, 15.466], [9.716, 8.934, 16.104], [10.071, 4.253, 20.241], [8.304, 5.972, 22.102], [7.562, 7.133, 18.725], [3.261, 2.262, 19.628], [1.308, 3.443, 21.912], [4.536, 4.514, 18.009], [1.497, 4.793, 18.137], [3.392, 6.148, 18.074], [1.48, 3.629, 19.733], [0.434, 5.302, 16.444], [3.056, 1.042, 23.92], [3.054, 3.482, 23.871], [1.241, 9.782, 18.288], [8.27, 3.586, 19.662], [10.05, 1.043, 23.92], [3.056, 6.293, 23.92], [6.596, 4.476, 20.307], [9.963, -0.455, 20.22], [10.041, 0.606, 18.389], [6.991, 6.048, 16.319], [6.554, 8.733, 23.868], [8.305, 0.725, 22.094], [4.805, 5.971, 22.101], [3.029, 9.846, 20.275], [10.052, -0.393, 22.393], [4.812, 3.601, 19.708], [6.553, 6.29, 23.919], [10.054, 6.293, 23.918], [4.811, 8.696, 21.907], [4.802, 3.444, 21.911], [3.054, -0.393, 22.392], [2.496, 7.318, 19.385], [8.702, 9.326, 14.624], [1.304, 0.72, 22.109], [2.793, 0.674, 18.516], [4.806, 7.441, 23.492], [8.437, 1.711, 18.901], [3.055, 8.734, 23.861], [8.305, 2.191, 23.488], [6.612, 0.531, 18.147], [4.403, 7.607, 16.907], [8.305, 3.449, 21.906], [6.559, 1.04, 23.917], [8.304, 7.441, 23.493], [10.053, 3.484, 23.864], [6.557, -0.396, 22.392], [3.105, 4.745, 20.291], [0.962, 1.885, 18.848], [1.141, 8.524, 19.875], [8.42, 8.515, 19.762], [4.663, -0.26, 18.314], [1.305, 2.192, 23.496], [2.528, 9.007, 14.037], [3.056, 4.854, 22.397], [10.05, 8.734, 23.865], [2.723, 1.186, 16.594], [6.006, 2.346, 18.639], [1.89, 4.052, 15.315], [5.632, 6.898, 14.875], [7.557, 0.757, 14.329], [9.496, 6.845, 16.961], [2.528, 6.353, 14.08], [5.015, 4.338, 11.473], [4.697, 8.717, 19.745], [0.646, 8.018, 15.162], [6.123, 3.926, 16.463], [8.336, 4.675, 18.014], [10.272, 3.205, 16.519], [3.266, 4.065, 13.054], [3.753, 8.258, 15.762], [1.626, 6.561, 10.265], [2.388, 1.675, 13.846], [1.88, 7.982, 11.654], [4.197, 0.062, 15.206], [9.122, 8.108, 12.362]]}, "run_times": ["melt and quench of 2 cells with the learned potential PET-MAD, 64 runs (162 atoms): 1,901 to 6,134 s each on 4 vCPUs (AMD EPYC, Intel Xeon).", "r²SCAN relaxation, 128 runs (162 atoms): 123 to 1,045 s each on 16 vCPUs (AMD EPYC, Intel Xeon).", "HSE06 single point, 4 runs (162 atoms): 644 to 1,051 s each on 16 vCPUs (Intel Xeon)."]}